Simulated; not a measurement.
{"formula": "SrHgF6", "space_group": "R-3m", "property": "relaxed structure and formation energy", "method": {"name": "r²SCAN", "program": "our DFT code", "known_error": "On oxides and halides in our tests, it missed measured formation enthalpies by 0.07 eV per atom and volumes by 1% on average. Its competing phases and elements may have used any of our builds. Put on one zero, their energies agreed within 0.13 meV per atom in nine of ten, but about one magnetic run in fifty ended in another state."}, "notes": ["A learned potential took the relaxation's first steps, and DFT finished it. No distortion of lower symmetry was looked for, except any that an order of spins or orbitals brings, so the crystal may be unstable against one.", "The values with spin–orbit coupling rest on a further run, with no atom moved and the spins started along c. All the others leave it out. In our tests on six compounds, our DFT code and VASP differed by 0.01 eV per atom on average in the coupling's effect on the formation energy.", "The hull is built from a list of measured and predicted phases of these elements, in the same method. Most of those were relaxed by a learned potential and then loosely by DFT, which in a few left the potential's cell as it was.", "The formation energy is relative to fcc Sr (ferromagnetic in r²SCAN, unlike the real metal; the moments lower that metal by about 8 meV per Sr atom), solid Hg and F₂ molecules.", "Our list of phases has no other structure of this formula, so none was compared.", "Its gap is called direct or indirect in the zone of the magnetic cell, which is 4 times as large as the crystal's primitive cell and folds its bands.", "r²SCAN can choose the wrong magnetic order, or give one to a crystal that really has none."], "structure": {"cell": {"a": 7.335, "c": 7.259}, "sites": [["Sr", "3a", 0, 0, 0], ["Hg", "3b", 0, 0, 0.5], ["F", "18h", 0.1213, 0.8787, 0.6915]], "relaxed_in": "r²SCAN", "before_relaxation": {"source": "a calculated one from the Alexandria database", "space_group": "R-3m", "cell": {"a": 7.5, "c": 7.281}, "sites": [["Sr", "3a", 0, 0, 0], ["Hg", "3b", 0, 0, 0.5], ["F", "18h", 0.1207, 0.8793, 0.6993]]}}, "values": {"formation_energy_eV_per_atom": -2.202, "energy_above_hull_meV_per_atom": 55, "cohesive_energy_eV_per_atom": 3.14, "band_gap_eV": 1.02, "gap_is_direct": false, "least_direct_gap_eV": 1.05, "density_g_per_cm3": 5.92, "volume_Å3_per_atom": 14.09, "magnetic_order": "antiferromagnetic", "kind_of_order_is_decided_in_this_method": true, "net_moment_μB_per_formula_unit": 0.0, "formation_energy_with_spin_orbit_eV_per_atom": -2.215, "band_gap_with_spin_orbit_eV": 0.96, "dimensions_of_bonding": 3, "is_polar": false, "nearest_neighbours_Å": {"Hg–F": 2.08, "Sr–F": 2.7}, "neighbours": {"Sr": "12 F (6 at 2.70 and 6 at 2.72 Å)", "Hg": "6 F at 2.08 Å [HgF₆ octahedron, angles 80 to 100°]", "F": "1 Hg at 2.08 Å and 2 Sr at 2.70 and 2.72 Å"}, "shortest_distances_of_other_pairs_Å": {"Sr–Hg": 3.63}, "lowest_mixture_of_other_formulas": [{"formula": "HgF4", "space_group": "P2_1/c", "share_of_atoms": 0.625, "formation_energy_eV_per_atom": -1.067, "structure_is_from": "our own calculations"}, {"formula": "SrF2", "space_group": "Fm-3m", "share_of_atoms": 0.375, "formation_energy_eV_per_atom": -4.24, "structure_is_from": "the Materials Project"}], "energy_above_that_mixture_meV_per_atom": 55}, "notes_on_the_results": {"notes": ["Through its 12 F, Sr shares faces with 2 Hg, edges with 6 Sr, and corners with 6 Hg. Through its 6 F, Hg shares faces with 2 Sr, and corners with 6 Sr.", "At its size, the gap in r²SCAN is typically 20 to 40% too narrow, by our tests, and can be under half the real one."]}, "run_times": {"relaxation_and_ground_state": ["The learned potential PET-MAD, first guess at the structure, which DFT may not use (8 atoms): 10 s on 4 vCPUs (AMD EPYC).", "Our DFT code, r²SCAN single point, 11 runs: from 6 s (8 atoms, 5×5×5 k-mesh, light settings) to 32 s (32 atoms, 32 k-points, spin-polarised, light settings) on 4 vCPUs (Intel Xeon), summing to 2.6 min.", "Our DFT code, r²SCAN single point, 2 runs (spin-polarised): 17 s (16 atoms, 192 k-points) and 19 s (32 atoms, 108 k-points) on 16 vCPUs (Intel Xeon).", "Our DFT code, r²SCAN relaxation, 3 runs (spin-polarised): from 11 s (8 atoms, 325 k-points, 7 steps) to 23 s (16 atoms, 96 k-points, 6 steps) on 16 vCPUs (Intel Xeon), summing to 49 s.", "Our DFT code, r²SCAN single point with band energies, 3 runs (32 atoms, spin-polarised): from 14 s (16 k-points, bands at 9 k-points) to 46 s (108 k-points, bands at 29 k-points) on 16 vCPUs (Intel Xeon), summing to 94 s.", "Our DFT code, r²SCAN+SOC single point with band energies (32 atoms, 16 k-points, bands at 9 k-points): 34 s on 16 vCPUs (Intel Xeon).", "Together these used 68 vCPU-minutes."]}}